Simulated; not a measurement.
{"formula": "Mg8IrAu2", "space_group": "C2/m", "property": "plasma frequency and Fermi velocity", "method": {"name": "r²SCAN", "program": "The DFT code and BoltzTraP2 26.3.1", "known_error": "In our tests on 28 metals, its plasma frequencies missed the measured ones by 13% in the median and were mostly too high, most of all in the magnets Fe and FeSn, at 1.7 and 2.6 times the measured."}, "notes": ["BoltzTraP2 interpolated the bands from 2071 irreducible k-points. The sums over the Fermi surface are at 300 K, without spin–orbit coupling. The plasma frequency is Drude's, unscreened. All electrons are taken to have one mean free path λ, which isn't calculated. Correlations that make electrons heavier are left out."], "values": {"plasma_frequency_eV": 5.37, "rms_fermi_velocity_1e5_m_per_s": 7.71, "resistivity_times_mean_free_path_1e-16_ohm_m2": 14.0, "lowest_plasma_frequency_eV": 4.45, "highest_plasma_frequency_eV": 5.92, "resistivity_times_mean_free_path_along_best_axis_1e-16_ohm_m2": 11.7, "resistivity_times_mean_free_path_along_worst_axis_1e-16_ohm_m2": 19.2}, "structure": {"cell": {"a": 15.081, "b": 4.553, "c": 6.569, "beta": 112.65}, "sites": [["Mg", "4i", 0.1056, 0, 0.4304], ["Mg", "4i", 0.1622, 0, 0.9285], ["Mg", "4i", 0.3188, 0, 0.7502], ["Mg", "4i", 0.4778, 0, 0.2127], ["Ir", "2a", 0, 0, 0], ["Au", "4i", 0.3175, 0, 0.3243]], "relaxed_in": "r²SCAN", "starting_structure": "a calculated one from the Alexandria database"}, "ground_state": {"method": "r²SCAN", "program": "dft", "energy_above_hull_meV_per_atom": 28, "magnetic_order": "none"}, "notes_on_the_results": {"notes": ["The plasma frequency is 5.92 eV at 11° from the normal to the ab plane, 5.64 along b and 4.45 at 11° from a, with a root mean square of 5.37. On their own k-mesh, these sums have 0.35 states per eV and atom at the Fermi level.", "The resistivity times λ is 11.7 × 10⁻¹⁶ Ω m² at 10° from c, 12.9 along b and 19.2 at 10° from the normal to the bc plane, with a harmonic mean of 14.0."]}, "run_times": {"this_property": ["r²SCAN single point with band energies, 8 runs (11 atoms, 243 k-points): from 8 s (bands at 102 k-points) to 22 s (bands at 1,035 k-points) on 16 vCPUs (AMD EPYC), summing to 1.9 min.", "BoltzTraP2, band interpolation and Boltzmann transport, 4 runs (11 atoms, 6 bands): from 9 s (102 irreducible k-points) to 32 s (2,071 irreducible k-points) on 4 vCPUs (AMD EPYC), summing to 67 s.", "Together these used 36 vCPU-minutes."]}}